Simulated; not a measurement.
{"formula": "Cs3Bi2Br9", "space_group": "P-3m1", "property": "relaxed structure and ground state", "method": {"name": "PBE+D3", "program": "dft", "in_general": "The crystal is relaxed with density functional theory in a plane-wave PAW code, using PBE+D3, with spin. That is PBE, a GGA functional, with the D3(BJ) correction for dispersion forces. DFT starts from a learned potential's guess (PET-MAD or PET-OMat) where that lies near the starting structure, and from the starting structure too where the guess goes far. A few collinear magnetic orders are tried wherever a moment survives, and the relaxation keeps the starting symmetry unless such an order lowers it. All this is at 0 K, for perfectly ordered crystals, without zero-point energy, spin–orbit coupling or a Hubbard U.", "caveats": ["Spin–orbit coupling, which is left out, may narrow this gap. In our tests on 266 insulators with bismuth, pooled over methods from PBE and r²SCAN to hybrids and G₀W₀, it took 0.45 eV off the gap in the median, and up to 1.7."]}, "values": {"volume_Å3_per_atom": 38.85, "density_g_per_cm3": 4.69, "formation_energy_eV_per_atom": -1.28, "band_gap_eV": 2.46, "least_direct_gap_eV": 2.48, "magnetic_order": "none"}, "structure": {"cell": {"a": 7.972, "c": 9.884}, "sites": [["Cs", "1a", 0, 0, 0], ["Cs", "2d", "1/3", "2/3", 0.3364], ["Bi", "2d", "1/3", "2/3", 0.8084], ["Br", "3e", 0.5, 0, 0], ["Br", "6i", 0.1646, 0.8354, 0.6606]], "relaxed_in": "PBE+D3", "starting_structure": "a measured one from the Crystallography Open Database", "before_relaxation": {"space_group": "P-3m1", "cell": {"a": 7.972, "c": 9.867}, "sites": [["Cs", "1a", 0, 0, 0], ["Cs", "2d", "1/3", "2/3", 0.3331], ["Bi", "2d", "1/3", "2/3", 0.8082], ["Br", "3e", 0.5, 0, 0], ["Br", "6i", 0.1676, 0.8324, 0.6606]]}}, "measured": ["Measured at an unlisted temperature: a = 7.972 Å and c = 9.867 Å (Lazarini, Acta Crystallographica B 33, 2961, 1977; COD 2106376). The relaxed volume is 0.2% larger. In the measured cell, the relaxed fractional coordinates put every atom within 0.05 Å of its measured place."], "notes_on_the_results": {"notes": ["Relaxed Cs₃Bi₂Br₉: space group P-3m1, 14 atoms in the primitive cell, 38.85 Å³ per atom, 4.69 g/cm³", "Neighbours: Cs1 has 12 Br (6 at 3.99 and 6 at 4.05 Å) [CsBr₁₂ cuboctahedron]. Cs2 has 12 Br (3 at 3.96, 6 at 3.99 and 3 at 4.04 Å) [CsBr₁₂ cuboctahedron]. Bi has 6 Br (3 at 2.75 and 3 at 2.98 Å) [BiBr₆ octahedron, angles 84 to 94°]. Br1 has 2 Bi at 2.98 Å (180° apart) and 4 Cs (2 at 3.99 and 2 at 4.04 Å). Br2 has 1 Bi at 2.75 Å and 4 Cs (1 at 3.96, 2 at 3.99 and 1 at 4.05 Å).", "Formation energy: −1.280 eV per atom, from bcc Cs (space group Im-3m), rhombohedral Bi (space group R-3m) and solid Br₂ (space group Cmce).", "Magnetism: no moments survive from a start with parallel spins.", "Band gap (PBE+D3): 2.46 eV, indirect, from a point near k = (0.11, 0.11, 0) to Γ. At their nearest, the two edges' k-points lie 0.18 Å⁻¹ apart. The least direct gap is 2.48 eV, at Γ. Spin–orbit coupling, which is left out, may narrow this gap. In our tests on 266 insulators with bismuth, pooled over methods from PBE and r²SCAN to hybrids and G₀W₀, it took 0.45 eV off the gap in the median, and up to 1.7. Here k is in the reciprocal axes of the conventional cell."]}, "run_times": {"this_calculation": ["PBE+D3 single point (14 atoms, 18 k-points, spin-polarised): 13 s on 4 vCPUs (AMD EPYC).", "PBE+D3 relaxation (14 atoms, 18 k-points, 6 steps): 11 s on 4 vCPUs (AMD EPYC).", "PBE+D3 relaxation (14 atoms, 100 k-points, 2 steps): 6 s on 16 vCPUs (AMD EPYC).", "PBE+D3 single point with band energies, 2 runs (14 atoms, 18 k-points): 7 s (bands at 15 k-points) and 13 s (bands at 45 k-points) on 4 vCPUs (AMD EPYC).", "s-dftd3, D3 dispersion energies at several volumes (14 atoms): 1 s on 4 vCPUs (Intel Xeon).", "Together these used 4.6 vCPU-minutes."]}}